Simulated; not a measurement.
{"formula": "CdSiAsP", "space_group": "Cc", "property": "point defect", "of": {"defect": "Si vacancy"}, "method": {"name": "HSE06 supercell at one k-point, with the atoms held where r²SCAN left them after a search in PBEsol, and corrected for its size", "program": "VASP 6.6.1, with our DFT code for the band gap and the permittivities, and pydefect 0.10.1 for the correction"}, "notes": ["Charges from +4 to −4 were calculated, in a supercell of 48 atoms whose images lie 10.6 Å apart. There, at one mean-value k-point, away from Γ, VASP relaxed 71 defect structures with PBEsol, and then, with r²SCAN, the best at each charge that the defect held. A relaxation stops, often at its first step in the second functional, once it is predicted to gain under 4 meV more in the first or 8 meV in the second, and that gain is counted. One that runs out of steps may have up to 50 meV left. The size correction (after Kumagai and Oba) uses a static permittivity of 12.5 to 13.2 by axis.", "The remaining notes are on the crystal's structure and ground state.", "The gap in r²SCAN is typically 20 to 30% too narrow, by our tests."], "caution": "Some of these results are doubtful; see the notes after them.", "values": {"host_band_gap_eV": 1.82, "stable_charges": [2, 1, 0, -2, -4], "further_charges_may_be_stable": true, "transition_levels": [{"charges": "+2/+1", "above_valence_band_eV": 0.54, "below_conduction_band_eV": 1.28}, {"charges": "+1/0", "above_valence_band_eV": 0.65, "below_conduction_band_eV": 1.17}, {"charges": "0/-2", "above_valence_band_eV": 1.31, "below_conduction_band_eV": 0.51}, {"charges": "-2/-4", "above_valence_band_eV": 1.53, "below_conduction_band_eV": 0.29}]}, "structure": {"cell": {"a": 8.217, "b": 8.213, "c": 6.694, "beta": 127.05}, "sites": [["Cd", "4a", 0, 0.1332, 0], ["Si", "4a", 0.0128, 0.38, 0.5], ["As", "4a", 0.1545, 0.1443, 0.7493], ["P", "4a", 0.1121, 0.3991, 0.251]], "relaxed_in": "r²SCAN", "starting_structure": "a calculated one from the Open Quantum Materials Database"}, "ground_state": {"method": "r²SCAN", "program": "our DFT code", "energy_above_hull_meV_per_atom": 3, "magnetic_order": "none"}, "notes_on_the_results": {"notes": ["VASP then ran HSE06 on eight of the defect's structures and on the perfect cell, with the atoms held. Those are the states that were stable in r²SCAN or might become so, and the hybrid hasn't tested any other charge. The valence-band top is the perfect cell's highest level, moved by r²SCAN's step from its k-point to the true top, and the gap of 1.8 eV is HSE06's by our DFT code.", "As the Fermi level rises through the gap, the defect's charge goes from +2 to +1, then 0, then −2, then −4. (+2/+1) lies 0.54 eV above the valence-band top and 1.28 eV below the conduction-band bottom. (+1/0) lies 0.65 eV above the valence-band top and 1.17 eV below the conduction-band bottom. (0/−2) lies 1.31 eV above the valence-band top and 0.51 eV below the conduction-band bottom. It takes more than one electron at once (negative U), and there the charge −1 lies 0.18 eV higher. (−2/−4) lies 1.53 eV above the valence-band top and 0.29 eV below the conduction-band bottom. It takes more than one electron at once, but there the charge −3 lies 0.05 eV higher, so near that a negative U isn't shown.", "Counting from the valence-band top, the study from r²SCAN's energies, in the same gap, has (+2/+1) at 0.50 eV; (+1/0) at 0.60 eV; (0/−2) at 1.25 eV; (−2/−3) at 1.41 eV; (−3/−4) at 1.46 eV.", "At a charge of −4, its 2 nearest P (at first 2.26 Å away) move about 0.15 Å inwards, and its 2 nearest As (at first 2.36 Å away) move about 0.3 Å inwards. At a charge of −2, one As atom nearby moves 1.5 Å towards the site, and then has 1 P at 2.37 Å, 1 As at 2.58 Å and 1 Cd at 2.67 Å. At a charge of 0, one P atom nearby moves 2.2 Å, into the empty site, and then has 1 P at 2.22 Å and 2 As at 2.32 to 2.39 Å. At a charge of +1, with one unpaired electron and 46% of the atoms' spin on one Si, one As atom nearby moves 2.1 Å, into the empty site, and then has 2 P at 2.36 to 2.38 Å and 1 As at 2.45 Å. At a charge of +2, one As atom nearby moves 2.1 Å, into the empty site, and then has 2 P at 2.35 to 2.38 Å and 1 As at 2.46 Å.", "At a charge of −2 or above, the vacancy's holes can bond the anions around it in many ways. So further starting structures brought those anions together, or moved one towards the empty site. The most promising new structures, if any, were also relaxed in r²SCAN, and count where it finds them clearly lower. A still lower one isn't ruled out. That near the conduction-band bottom, and at so high a charge, (−2/−4) may not lie in the gap at all, given the error of the correction for the cell's size.", "At a charge of 0 it has in effect become P on Si's site beside a vacancy of P. At a charge of +1 and +2 it has in effect become As on Si's site beside a vacancy of As. No barrier to that change was calculated, so a plain vacancy may persist, with other levels. Only the nearest neighbours are listed, so longer bonds may be left out.", "The charge +1 is stable by only 0.05 eV, which is within this method's error, so it may not be stable at all."], "on_the_method": {"known_error": "This sort of defect wasn't checked systematically, but donors' levels deeper than 0.1 eV were 0.3 eV from measured ones on average, and anion vacancies' 0.5 eV."}}, "run_times": {"this_property": ["Our DFT code, r²SCAN single point (8 atoms, 60 k-points): 10 s on 4 vCPUs (AMD EPYC).", "Our DFT code, HSE06 single point with band energies (8 atoms, 80 k-points, bands at 4 k-points): 86 s on 16 vCPUs (AMD EPYC).", "Our DFT code, r²SCAN single point with band energies (8 atoms, 5×5×5 k-mesh, bands at 4 k-points): 13 s on 4 vCPUs (AMD EPYC).", "Our DFT code, r²SCAN DFPT Γ-point phonons, permittivity and Born charges with their ground state (8 atoms, 128 k-points, further k-points of its own for the field's response): 90 s on 16 vCPUs (AMD EPYC).", "pydefect, finite-size charge corrections, 79 runs: 2 to 5 s each on 4 vCPUs, summing to 3.0 min.", "Its runs, timed or not, include those on the perfect crystal, and the semilocal search for the defect's structures."]}}